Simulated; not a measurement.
{"step": "MoCl4* → MoCl3* + Cl*", "covered_by": "CH3*, 8 in the cell, or 6.5 a nm²", "face": "tetragonal MoSi₂(112)", "about": "Part of a network of reactions for the thermal atomic layer deposition of MoSi2 on itself. The slab was cut from the crystal at rev-vdW-DF2's lattice (a = 3.215, c = 7.867 Å), and is 8.3 Å thick, with its lowest 57% of atoms held and Si outermost. In rev-vdW-DF2 it had the lowest surface energy of 19 endings of 9 low-index faces that aren't polar, each in its smallest cell, at chemical potentials midway between those of the film's equilibria with its two neighbouring solids. In rev-vdW-DF2's tests of this slab with Cl, CO and an adatom, a finer k-mesh than the energies' moved an energy of adsorption by up to 0.02 eV (1.8%), a wider cell (where the site was the same) by 0.03 eV (2.3%), and more held layers by 0.09 eV (7.4%), where the percentages are of those energies' mean size. Its outer atoms shift off their symmetric places, in patterns that lie within 0.02 eV a cell of one another. The film is taken to be this form of the crystal, though it may grow in another, or be amorphous.", "method": "Plane-wave PAW DFT in our DFT code. rev-vdW-DF2 made the structures and vibrations, from starts that learned potentials proposed, and r²SCAN+rVV10, optB88-vdW and RPBE are single points on those structures. optB88-vdW is close kin to rev-vdW-DF2, so their agreement shows little. RPBE has no dispersion, so it binds large fragments too weakly, to the slab and to each other. A star marks what is adsorbed. Energies are electronic, with no zero-point energy unless they say so. PET-MAD ran with D3 dispersion. The slab is Mo24Si60, with its lowest 48 atoms held, in a cell of 1.24 nm² by 25 Å, with a dipole correction. Its k-mesh is 2×2 shifted for structures and 3×3 for energies, which are extrapolated from a Gaussian smearing of 0.2 eV. Each energy had a search for lower electronic states. rev-vdW-DF2's also tested for a magnet, and the other methods have spin only where it found one. In a bond or a structure the slab's atoms are marked (s) and the layer's (l), and z is from the slab's highest atom under the layer alone. Atoms count as bonded within 1.22 times the sum of their covalent radii plus 0.1 Å, and hollows of different stacking aren't told apart. Wavenumbers are with the slab held still, so by the reduced mass the stretch of a bond to one of its atoms is too low, by up to about half where that atom is much the lighter. The layer is held still too, so the stretch of a heavy atom's bond to one of its light atoms can be several times too low. The layer's copies are spectators, and whatever the equation names is added to them. Every structure has that same count, which stay whole on the slab but are arranged anew, and its energy is taken against the layer alone, as its own search arranged it, which needn't be the lowest way. What is added can squeeze the spectators into the rest of a small cell, which can cost more than on a wide face at this coverage. Only a metal atom that is added, bare or in a complex, may bond to spectators, and not if one of its ligands is their like. Any other bond to one counts as another species, and so as another step. Whether such a layer would form, or last at a process's temperature, isn't tested here. Each reactant and product is at its lowest found, in a cell of its own with the whole layer. But MoCl4* was sought by landing the free molecule, so a lower form may lie behind a barrier. A path may pass through such a form, and the values still count from the given one.", "the_layer_alone_in_rev-vdW-DF2": {"copies_by_their_bonds": {"C to 1 Si": 7, "C to 1 Mo and 1 Si; H to 1 Mo": 1}, "it_rebuilds_the_face": "It moves atoms of the slab by up to about 1.2 Å."}, "search": "The learned potential PET-MAD began 18 scans and 40 guesses with the bonds half made, tried tops in 64 further arrangements of the spectators, and refined the lowest. DFT tried 1 of its lowest paths, and a lower one may exist. Moves between sites, of the spectators too, are taken to be faster than the step.", "known_errors": ["Against 15 barriers of small molecules on Ru, Rh, Ir and NiAl, derived from measurements (three are those of functionals that match molecular beams, one of them RPBE), the mean absolute error was 0.41 eV (46% of the mean size) in rev-vdW-DF2, 0.50 (55%) in r²SCAN+rVV10, 0.35 (39%) in optB88-vdW and 0.16 (18%) in RPBE. On average rev-vdW-DF2 put the 7 from the gas 0.56 eV (77%) too low, the 5 splittings on the surface 0.29 eV (31%) too low and the 3 recombinations 0.28 eV (22%) too high. In rev-vdW-DF2, 29 differences between them of over 0.2 eV (0.87 on average) were 58% off, and 86% had the right sign. So rev-vdW-DF2 missed our pass mark (0.2 eV and 25%, with differences under 50% off and 85% right in sign). RPBE met it. Trends between faces are barely tested. No measured case had a halogen, a precursor or a large ligand, or was on Mo or a silicide.", "In all 26 whole reactions that were checked against tabulated enthalpies (of metal halides, carbonyls and RuO₄), all four methods put the way from the gaseous precursor to the film too far uphill, by a mean 1.6 to 1.9 eV a molecule (47% to 57% of the mean size). Their spread doesn't show this error, and how it's shared among the steps is unknown.", "That check is of clean faces. Among spectators only two values were checked, water's binding among O on Ru and CO's barrier to burning among O on Rh (with 0.44 of a layer, against the measured 0.5), and the mean absolute error was 0.18 eV (20% of the mean size) in rev-vdW-DF2, 0.33 (37%) in r²SCAN+rVV10, 0.18 (21%) in optB88-vdW and 0.27 (30%) in RPBE. These are too few for a pass.", "A lower arrangement may exist. A fragment that is no step's reactant has seldom had such a start.", "Of 161 random states and tops on covered faces, a search twice as long from another seed found one lower by over 0.1 eV for 29 (18%), by 1.12 eV at most, and only a higher one for 25. It found one for 1 of the 2 that had none.", "In 14 random cases with no spin in the narrower cells, VASP's r²SCAN+rVV10 gave the saddles' heights over their two ends within 0.008 eV of this program's on average (1.0% of their mean size), and 0.04 eV at worst."], "outcome": "The top is a saddle that was converged on DFT's forces, with a negative curvature along its mode. DFT relaxations from its two sides gave the structures before and after it. Those could stop at 0.05 eV/Å, so either may be a shelf and no true minimum.", "top_above_the_reactants_eV": {"covered": {"rev-vdW-DF2": 0.34, "r²SCAN+rVV10": 0.5, "optB88-vdW": 0.33, "RPBE": 0.44, "range": "0.17 eV, 42% of their mean size (0.17 eV without RPBE)"}, "clean": {"rev-vdW-DF2": 0.05, "r²SCAN+rVV10": 0.02, "optB88-vdW": 0.04, "RPBE": -0.06}}, "top_above_the_free_molecule_eV": {"covered": {"r²SCAN+rVV10": -0.19, "optB88-vdW": -0.59, "RPBE": 2.46, "signs": "differ, but only by RPBE's"}, "clean": {"rev-vdW-DF2": -2.65, "r²SCAN+rVV10": -2.69, "optB88-vdW": -2.65, "RPBE": -1.21}}, "rise_of_the_top_from_the_clean_face_eV": {"rev-vdW-DF2": 2.17, "r²SCAN+rVV10": 2.5, "optB88-vdW": 2.06, "RPBE": 3.68, "range": "1.62 eV, 62% of their mean size (0.44 eV without RPBE)", "signs": "agree"}, "entrance": "PET-MAD pressed the molecule through the layer onto the slab and lifted it off in several ways, and DFT relaxed only the highest point of the lowest one or two, with the height of its centre held and springs that keep its bonds from stretching far, which can raise it. A point whose layer then moved by over 0.8 Å is passed over, so the easiest way in may be lower. It lay 5.3 Å from the slab, and at -0.19 eV against the free molecule in rev-vdW-DF2. So no clear barrier over the gas was seen, but the potential may hide one further in. The layer moved by up to 0.4 Å in that relaxation, so a point further in may lie higher.", "rates": {"about": "By transition-state theory, at kT/h over the highest in free energy of the top and the two sides, with no tunnelling, diffusion or count of equivalent paths. Where two fragments meet, a constant is per site, and is to be multiplied by both coverages. The adsorbate's atoms vibrate harmonically on a rigid slab, with imaginary modes and those under 50 cm⁻¹ raised to that, which understates the entropy of what is loosely bound. They leave out the layer's own vibrations and the entropy of its arrangements. The products apart have no energy here, so no rise to them is counted.", "°C": [200, 300, 400], "forward": {"rev-vdW-DF2_zero_point_change_to_the_top_eV": -0.01, "rev-vdW-DF2_prefactor_over_the_top_at_300_°C_per_s": "4.2e+12", "log10_rate_constant_per_s": {"rev-vdW-DF2": [9.1, 9.7, 10.2], "r²SCAN+rVV10": [7.5, 8.4, 9.0], "optB88-vdW": [9.3, 9.9, 10.3], "RPBE": [8.1, 8.9, 9.5], "range": [1.8, 1.5, 1.3], "range_without_RPBE": [1.8, 1.5, 1.3]}}, "from_the_gas": {"about": "Of an ideal gas that is trapped at every collision, and then either leaves or takes this step, on 15 sites a nm². It assumes a free way to where the path begins, which may be a ready hole in the layer, so the real chance may be orders of magnitude lower.", "collisions_per_site_and_s_at_10_Pa": [5200.0, 4800.0, 4400.0], "log10_chance_per_collision_if_the_way_in_is_free": {"rev-vdW-DF2": [-1.8, -2.5, -3.0], "r²SCAN+rVV10": [-4.9, -5.0, -5.1], "optB88-vdW": [-0.7, -1.5, -2.1], "RPBE": [-33.1, -28.3, -25.0], "range": [32.4, 26.8, 22.9], "range_without_RPBE": [4.2, 3.5, 3.0]}}}, "in_rev-vdW-DF2": {"apart": {"MoCl4*": "Mo to 1 Mo and 2 Si; Cl to 1 Si (×2)"}, "along_the_path": {"before": {"eV_against_the_top_on_the_structures_mesh": -0.28, "parting_Mo1–Cl5_Å": 2.48, "bonded": "Mo to 1 Mo and 2 Si; Cl to 1 Si (×2)"}, "top": {"eV_against_the_top_on_the_structures_mesh": 0.0, "parting_Mo1–Cl5_Å": 2.87, "bonded": "Mo to 1 Mo and 3 Si; Cl to 1 Si (×2)"}, "after": {"eV_against_the_top_on_the_structures_mesh": -0.31, "parting_Mo1–Cl5_Å": 3.64, "bonded": "Mo to 1 Mo and 3 Si; Cl to 1 Si (×2)"}}, "at_the_top": {"bonds_to_the_slab_Å": {"Mo1–Si(s)": [2.43, 2.77, 2.88], "Mo1–Mo(s)": [2.58], "Cl2–Si(s)": [2.29], "Cl5–Si(s)": [2.24]}, "own_bonds_Å": {"Mo1–Cl2": 2.58, "Mo1–Cl3": 2.41, "Mo1–Cl4": 2.35, "Mo1–Cl5": 2.87}, "bader_charge_e": -1.34, "bader_charges_e": {"Mo1": 1.01, "Cl2": -0.62, "Cl3": -0.54, "Cl4": -0.54, "Cl5": -0.64}, "work_function_eV": {"the_layer_alone": 4.03, "with_it": 5.02}, "wavenumbers_cm-1": "55i 79 84 88 109 120 138 157 165 180 211 235 245 282 328", "to_the_nearest_spectators_Å": ["Cl4–H(l) 2.47", "Cl3–H(l) 2.52", "Cl3–H(l) 2.61"], "structure_Å": "Mo1 0.00 0.00 0.91; Cl2 -0.59 -2.44 1.52; Cl3 1.54 -0.58 2.68; Cl4 -1.88 0.28 2.30; Cl5 0.81 2.54 1.99; Mo(s) -0.55 -0.35 -1.58; Si(s) -1.32 1.94 -0.76; Si(s) 1.87 -1.13 -0.78; Si(s) 1.38 1.76 -0.03; Si(s) -1.33 -2.63 -0.63; H(l) -4.27 0.77 1.89; H(l) 3.77 -1.64 2.12; H(l) 3.28 1.12 1.71"}}, "notes": ["Where a top lies below the reactants or the products, the barrier is only the rise to the higher of those.", "In RPBE the reactant lies above the free molecule at this structure, so barriers and rates from that state mean little there."], "doubts": ["Some of these results are doubtful; see the notes after them."], "notes_on_the_results": {"doubts": ["MoCl4*, with the layer, moves an atom of the slab by about 1.5 Å, so it doesn't simply lie on the face as that was cut.", "On PET-MAD 25 of 112 starts of MoCl4* on the clean face broke up, so it may split as it lands. Its state is only the lowest that stayed whole.", "The top, with the layer, moves an atom of the slab by about 1.39 Å, so it doesn't simply lie on the face as that was cut."]}, "run_times": ["a search for a fragment's layers with the learned potential PET-MAD (156 atoms): 6,639 s on 16 vCPUs (AMD EPYC).", "anneals by molecular dynamics, and relaxations with a learned potential, and not DFT (116 atoms): 93 s on one shared H100.", "relaxations with a learned potential, and not DFT (116 atoms): 1 s on one shared H100.", "rev-vdW-DF2 relaxation of a slab in our DFT code, 5 runs (116 atoms): 142 to 281 s each on 16 vCPUs (AMD EPYC).", "rev-vdW-DF2 single point on a slab in our DFT code, with a search for lower electronic states, 3 runs (116 to 121 atoms): 53 to 306 s each on 16 vCPUs (AMD EPYC, Intel Xeon).", "a search for a fragment's poses with the learned potential PET-MAD (89 atoms): 1,670 s on 16 vCPUs (AMD EPYC).", "a search for a step's saddles with the learned potential PET-MAD, 2 runs (89 to 121 atoms): 1,118 to 2,839 s each on 16 vCPUs (AMD EPYC).", "a search for a fragment's poses among spectators with the learned potential PET-MAD (121 atoms): 2,255 s on 16 vCPUs (Intel Xeon).", "rev-vdW-DF2 search for a saddle and its ends in our DFT code, with the learned potential PET-MAD choosing the steps (121 atoms): 512 s on 16 vCPUs (AMD EPYC).", "r²SCAN+rVV10 single point on a slab in our DFT code, with a search for lower electronic states, 2 runs (116 to 121 atoms): 119 to 146 s each on 16 vCPUs (AMD EPYC).", "optB88-vdW single point on a slab in our DFT code, with a search for lower electronic states, 2 runs (116 to 121 atoms): 37 to 69 s each on 16 vCPUs (AMD EPYC).", "RPBE single point on a slab in our DFT code, with a search for lower electronic states, 2 runs (116 to 121 atoms): 34 to 39 s each on 16 vCPUs (AMD EPYC).", "rev-vdW-DF2 force constants of an adsorbate by finite differences in our DFT code (121 atoms): 416 s on 16 vCPUs (AMD EPYC)."]}